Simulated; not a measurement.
{"title": "Re dissolved in NbC", "series": ["Guests in NbC, between the sites", "Guests in NbC, on the Nb site", "Re in conducting carbides, between the sites", "Re in conducting carbides, on a metal's site"], "method": "Plane-wave PAW DFT in our DFT code, in a neutral periodic cell of the ideal crystal, of fixed size, at 0 K, with no zero-point energy or spin–orbit coupling. The learned potential PET-OMat-S 1.0 proposed starting structures, and gives none of the values. r²SCAN relaxed them with quicker settings: a 2×2×2 k-mesh, a smearing of 0.2 eV, coarser grids, larger cores for a host's late metals, and plane waves that fade out around 390 eV. r²SCAN's energies are single points at those structures, on a 5×5×5 mesh (interpolated from a coarser one) with that cutoff at 450 eV and a search for lower electronic and magnetic states, and are extrapolated from a smearing of 0.1 eV to none. PBEsol, RPBE and optB86b-vdW gave single points on the coarse mesh, with spin only where r²SCAN has moments and with those structures stretched to each one's own lattice, and take r²SCAN's correction for the mesh.", "definitions": "A solution energy is that of putting one guest atom in the crystal, and is positive where that costs energy. The guest comes from hexagonal close-packed Re. A removed host atom goes to a reservoir at either of two limits. Each is where the host meets that pure element (body-centred cubic Nb; diamond) or, if that comes first, where the other element's vacancies cost nothing. Each method has its own limits, which are named as in r²SCAN. These are outer bounds, which ignore antisites, the host's other compounds and any that the guest would form. A relaxation volume is by how much the defect would swell a free crystal, from the cell's pressure. The strain energy is roughly what that swelling would take off the solution energy, and hasn't been taken off. A route's highest saddle includes the making of any vacancy, and so is its activation energy in equilibrium, along its easiest direction. Routes and sites that aren't listed aren't compared, and may be lower.", "known_errors": "These solution energies haven't been checked against measurements. Interstitials' barriers in compounds haven't been checked against measurements. In compounds, activation energies were on average 51% off the measured ones, and 9 of 10 were too high. That misses our mark for the values. In tests, a final mesh 1.6 times as dense moved 9 solution energies by 0.03 eV on average (0.9% of their size, and 0.06 eV at most). Cells of twice the size moved 15 solution energies by 0.05 eV on average (1.4% of their size, and 0.19 eV at most). VASP in our DFT code's place moved 9 solution energies by 0.01 eV on average (0.3% of their size, and 0.03 eV at most).", "doubts": ["Some of these results are doubtful; see the notes after them."], "host": {"name": "NbC", "structure": "rock salt", "space_group": "Fm-3m (225)", "r²SCAN lattice constants, Å": [4.482, 4.482, 4.482], "r²SCAN bulk modulus, GPa": 311, "supercell": "128 sites, at least 12.68 Å from their images", "formation energy, eV per atom": {"r²SCAN": -0.69, "PBEsol": -0.63, "RPBE": -0.61, "optB86b-vdW": -0.65}, "r²SCAN mean Bader charges, e": {"Nb": 1.85, "C": -1.85}, "r²SCAN chemical potentials, in eV from the pure elements'": {"Nb-rich (where C vacancies cost nothing)": {"Nb": -1.32, "C": -0.06}, "C-rich": {"Nb": -1.38, "C": 0.0}}}, "sites": {"on the Nb site": {"solution energy, eV": {"against pure Nb": {"r²SCAN": 2.78, "PBEsol": 2.67, "RPBE": 2.64, "optB86b-vdW": 2.69}, "Nb-rich (where C vacancies cost nothing)": {"r²SCAN": 1.46, "optB86b-vdW": 1.52}, "C-rich": {"r²SCAN": 1.4, "optB86b-vdW": 1.39}}, "agreement": "r²SCAN, PBEsol, RPBE and optB86b-vdW put its value against pure Nb from 2.64 to 2.78 eV, a spread of 5% of r²SCAN's value.", "in r²SCAN": {"guest's nearest atoms' distances, Å": {"C": [2.12, 2.13, 2.21, 2.22, 2.33, 2.34]}, "guest's Bader charge, e": 1.19, "guest's Bader volume, Å³": 12.9, "guest's moment, μB": 0.0, "relaxation volume, Å³": -2.4, "those distances in the perfect crystal, Å": {"C": [2.24, 2.24, 2.24, 2.24, 2.24, 2.24]}, "guest's distance from the site, Å": 0.2, "largest move of a host atom, Å": 0.05, "strain energy of the fixed cell, eV": 0.0, "atoms around the guest (x y z from it, Å)": "C -2.11 -0.15 0.01; C 0.15 2.12 0.01; C 0.15 -0.14 -2.20; C 0.15 -0.14 2.21; C 0.14 -2.33 0.01; C 2.33 -0.14 0.00; Nb -2.08 2.09 0.00; Nb 0.13 2.07 -2.21; Nb -2.06 -0.13 2.23; Nb -2.09 -0.14 -2.22; Nb 0.16 2.09 2.23; Nb 2.39 2.09 0.01; Nb -2.09 -2.39 0.01; Nb 0.16 -2.37 -2.23; Nb 2.37 -0.14 2.25; Nb 2.41 -0.13 -2.24; Nb 0.13 -2.39 2.26; Nb 2.39 -2.38 0.01"}}, "added, as an interstitial": {"solution energy, eV": {"r²SCAN": 9.13, "PBEsol": 9.48, "RPBE": 8.92, "optB86b-vdW": 9.26}, "agreement": "r²SCAN, PBEsol, RPBE and optB86b-vdW put it from 8.92 to 9.48 eV, a spread of 6% of r²SCAN's value.", "in r²SCAN": {"form": "The guest lies off the sites, 1.31 Å from the nearest. Empty or shared site: Nb (1.3 Å from the guest). An atom of Nb (2.2 Å from the guest) lies off the sites, 2.03 Å from an atom of C.", "guest's nearest atoms' distances, Å": {"C": [1.96, 1.96, 1.96, 2.54], "Nb": [2.25]}, "guest's Bader charge, e": 0.5, "guest's Bader volume, Å³": 13.0, "guest's moment, μB": 0.0, "relaxation volume, Å³": 26.1, "atoms around the guest (x y z from it, Å)": "C -1.68 0.72 0.71; C 0.72 -1.68 0.71; C 0.72 0.72 -1.68; Nb 1.30 1.30 1.30; C -1.47 -1.47 -1.47; Nb -1.70 -1.70 0.89; Nb -1.70 0.89 -1.70; Nb 0.89 -1.70 -1.70; C 0.79 0.79 3.20; C 0.79 3.20 0.79; C 3.20 0.79 0.79; Nb -1.49 0.75 3.00; Nb 0.75 -1.49 3.00; Nb -1.49 3.00 0.75; Nb 0.75 3.00 -1.49; Nb 3.00 -1.49 0.75; Nb 3.00 0.75 -1.49", "strain energy of the fixed cell, eV": 0.46}}}, "compared": {"Nb-rich (where C vacancies cost nothing)": {"lowest of these sites": {"r²SCAN": "Nb site", "optB86b-vdW": "Nb site"}, "each route's highest saddle over the guest on its lowest site, eV": {"as an interstitial": {"r²SCAN": 8.47, "optB86b-vdW": 8.5}, "by Nb vacancies": {"r²SCAN": 7.16, "optB86b-vdW": 7.8}}, "lowest of these routes": {"r²SCAN": "by Nb vacancies", "optB86b-vdW": "by Nb vacancies"}}, "C-rich": {"lowest of these sites": {"r²SCAN": "Nb site", "optB86b-vdW": "Nb site"}, "each route's highest saddle over the guest on its lowest site, eV": {"as an interstitial": {"r²SCAN": 8.53, "optB86b-vdW": 8.62}, "by Nb vacancies": {"r²SCAN": 7.1, "optB86b-vdW": 7.68}}, "lowest of these routes": {"r²SCAN": "by Nb vacancies", "optB86b-vdW": "by Nb vacancies"}}}, "notes_on_the_results": {"doubts": ["In PBEsol and RPBE, unlike r²SCAN, this ideal crystal would gain by forming vacancies or its elements at any chemical potentials, so they have no values at the limits. In PBEsol that may come only from a slight distortion of the perfect supercell.", "The route as an interstitial has doubts, which its own record lists.", "The route by Nb vacancies has doubts, which its own record lists."]}, "run_times": ["r²SCAN relaxation of the perfect supercell, in our DFT code (128 atoms): 99 s on 16 vCPUs (AMD EPYC).", "r²SCAN single points at the full cutoff, on the fine mesh with a search for lower electronic states, and on the coarse mesh, in our DFT code (128 atoms): 531 s on 16 vCPUs (AMD EPYC).", "single points in PBEsol, RPBE, optB86b-vdW, in our DFT code (128 atoms): 107 s on 8 vCPUs (AMD EPYC).", "relaxations of a reference crystal or molecule in each functional, in our DFT code, 8 runs (1 to 8 atoms): 4 to 14 s each on 8 vCPUs (AMD EPYC).", "a search for single sites' forms with the learned potential PET-OMat-S 1.0, which only proposes structures (128 atoms): 88 s on 4 vCPUs (AMD EPYC).", "r²SCAN relaxations of one site, in our DFT code (128 atoms): 273 s on 8 vCPUs (AMD EPYC 9755).", "r²SCAN single points at the full cutoff, on the fine mesh with a search for lower electronic states, and on the coarse mesh, in our DFT code, 3 runs (128 to 129 atoms): 43 to 52 s each on one H100.", "single points in PBEsol, RPBE, optB86b-vdW, in our DFT code, 2 runs (128 to 129 atoms): 11 to 14 s each on one H100.", "a search for forms and paths with the learned potential PET-OMat-S 1.0, which only proposes structures (129 atoms): 884 s on 8 vCPUs (AMD EPYC).", "a stretch of the search for the lowest path, which is many r²SCAN relaxations and elastic bands, in our DFT code (129 atoms): 95 s on one H100."]}